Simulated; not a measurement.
{"title": "Later ligand exchange, on amorphous SiO₂ with 4.1 OH per nm²: first Ti(OEt)₄ monomer binds at O–H and loses OEt as EtOH; and in this step the grafted group loses OEt as EtOH to another O–H", "sort": "later ligand exchange", "process": "Steps of this sort occur in a precursor's half-cycle of atomic layer deposition. These molecules and this surface are one of many combinations that were calculated for comparison, and need not be a working process.", "equation": "O–H* + O–Ti(OEt)₃* → (O)₂Ti(OEt)₂* + EtOH", "notation": "A star marks what is bound to the surface. The atoms before a grafted atom count the surface's hydrogens that its ligands have taken, and it may be bonded to more. OEt is ethoxo.", "surface": "amorphous SiO₂ with 4.1 OH per nm², carrying the product of O–H* + Ti(OEt)₄ → O–Ti(OEt)₃* + EtOH. Its Ti atom is bonded to one O of the face's own", "molecules": ["Ti(OEt)₄, tetraethoxotitanium", "EtOH, ethanol"], "series": [{"series": "on several surfaces: first Ti(OEt)₄ monomer binds at X–H and loses OEt as EtOH; and in this step the grafted group loses OEt as EtOH to another X–H", "what_changes": "the surface", "here": "amorphous SiO₂ with 4.1 OH per nm²"}, {"series": "on amorphous SiO₂ with 4.1 OH per nm²: first M(OEt)₄ binds at O–H and loses OEt as EtOH; and in this step the grafted group loses OEt as EtOH to another O–H", "what_changes": "the central atom M", "here": "Ti"}, {"series": "on amorphous SiO₂ with 4.1 OH per nm²: first TiL₄ binds at O–H and loses L as HL; and in this step the grafted group loses L as HL to another O–H", "what_changes": "the ligand L", "here": "OEt"}], "method": {"slab": "The slab was cut from a glass that the learned potential PET-MAD-S 1.6 quenched from the melt, and that r²SCAN+rVV10 relaxed to zero stress. Its lower part is held, and the cut bonds there are capped with H or OH. That potential chose which silanols to condense, and annealed the top, and r²SCAN+rVV10 then chose among several forms. This is one patch of 1.5 nm² of one glass, whose sites differ from each other and from other patches'. It has strained small rings, and hollows about 5 Å deep. The first exchange was kept to silanols with another Si's within 3.2 Å, so that a second is in reach. For this record DFT relaxed all but the 34 held atoms of the slab's 125 (TiSi₂₉C₆H₂₆O₆₃), in a periodic cell of 12.05 by 12.04 Å at 91° (1.45 nm²) that is 27.5 Å high. Any DFT that went into making the slab beforehand, as for its lattice constants, was done in our DFT code, another plane-wave PAW code.", "dft": "Plane-wave PAW DFT in VASP 6.6.1, with a cutoff of 500 eV, the Γ point alone, Gaussian smearing of 0.01 eV and a dipole correction. Each gas is one molecule in a box, at the same cutoff. The PAW datasets are VASP's C_GW_new, H_GW, O_GW_new, Si and Ti_sv_GW, whose projectors are applied in real space on slabs. Structures were converged on r²SCAN+rVV10's own forces, to 0.03 eV/Å unless a doubt says otherwise, by our optimiser, in which a learned potential only chooses the next point. Each energy is then a single point from a fresh start, with its total moment held at a whole number. Where a closed shell on a slab had orbitals that polarise easily, or a narrow gap, a start with opposed moments was tried too, and a triplet if that won, if the gap was narrow or, in r²SCAN+rVV10, if one atom had filled and empty levels close together. A molecule with a small gap was tried at other total moments. Other methods began from r²SCAN+rVV10's moments, and on a slab kept an open shell's total. The lowest state is given, and that search can miss a lower one. The values in HSE06-D3(BJ), rev-vdW-DF2 and RPBE are such single points on r²SCAN+rVV10's structures, and not those methods' own minima or saddles. RPBE has no dispersion term, so can put a state that dispersion binds, as it does a large adsorbed molecule, far too high. Short launches in RPBE start each run, seed its spins, and print the charges of r²SCAN+rVV10's orbitals, which they then hold still. Their energies and forces, of which VASP can warn, aren't used.", "search": "Paths were searched with the potential PET-MAD (PET-MAD-S 1.6, learned from r²SCAN without spin), with D3(BJ) added. From 6 choices of reacting atoms it relaxed 224 poses with the bonds half made, tried to climb from 32 of them to saddles, and drove the bonds from 20 other starts, and found 51 paths, repeats included. A second learned potential made 183 further searches for saddles. 9 of the lowest paths were then tried in DFT. The record gives one that runs downhill from the gas if there is one, and otherwise the lowest, preferring those without side reactions. Each saddle has a negative curvature in DFT, and was followed down on both sides. A lower path, or another reaction altogether, may exist.", "clusters": "A value “on a cluster” is the slab's in HSE06-D3(BJ), plus the named method's less HSE06-D3(BJ)'s on C2H12O5SiTi, which is cut from each structure around the reacting atoms, with H on its 6 cut bonds. A gas is its own cluster. Those runs are PySCF's, all-electron and scalar-relativistic (X2C), with density fitting and no counterpoise correction. The functionals are in x2c-TZVPPall with added diffuse functions, and the VV10 and rVV10 terms are evaluated on densities that were converged without them. CCSD(T) is on restricted Hartree–Fock orbitals in x2c-TZVPPall, with a frozen core, and without the empty natural orbitals that MP2 and HSE06 hardly fill. MP2 adds those orbitals and the step to x2c-QZVPPall with diffuse functions, without extrapolating. Whatever the cluster leaves out, such as most of a molecule's binding by dispersion, stays the hybrid's. As a test of the cut, the change from r²SCAN+rVV10 to HSE06-D3(BJ) in the barrier differs by 0.05 eV between cluster and slab, or 9% of that value. In six other cases, ωB97M-V's values on a cluster lay a mean 0.07 eV (6%) from its values on the whole slab in our DFT code, mostly binding more, and 0.19 eV (25%) for one adsorption.", "zero_point_terms": "They are harmonic, from the vibrations of 15 atoms at and around the reacting bonds, with all the others held. Each is for r²SCAN+rVV10's own states, and needn't suit a method whose value is between others. DFT's are from central differences of 0.03 Å, which soften the turning of an X–H, so that a free H₂'s or HF's reads up to about 200i cm⁻¹. "}, "known_errors": ["This sort of step missed our check against measurements. Against 4 measured apparent activation energies, of silanes with silica's OH and of water with Al–CH₃, with zero-point terms added, r²SCAN+rVV10 was off by 0.27 eV on average (31% of their mean size), and too low in 2. On the same structures the error was 0.26 eV (30%) in HSE06-D3(BJ), 0.28 eV (33%) in rev-vdW-DF2, 0.48 eV (56%) in RPBE. Of 5 differences over 0.3 eV between those cases, r²SCAN+rVV10 had the right sign in 3, and was off by 0.45 eV (55%) on average. One reference was measured in supercritical CO₂, and one is our slope through two measured rates. No barrier of a metal precursor, or on a nitride, was checked. As a rough test of energies, one molecule's ligand exchanges in r²SCAN+rVV10 released this share of a whole cycle's measured heat, which includes the film's condensation: 72% for Al₂O₃. These checks, and any counts of repeated searches, are from calculations in our DFT code, another code. On our DFT code's structures for 81 cases, VASP's barriers and energies differed from that code's by a mean 0.016 eV in r²SCAN+rVV10 (1.4% of their mean size), by 0.009 eV or less in HSE06-D3(BJ) and RPBE (under 1%), and by 0.031 eV in rev-vdW-DF2 (3%). In the 38 quickest of 64 cases that were repeated whole, r²SCAN+rVV10's values differed by a median 0.013 eV (1%). But three of those searches ended with another path or site, and had values up to fourfold, or 1.5 eV, apart.", "In 97 random steps of this kind, searched with one potential, a second search with twice the tries found a path more than 0.1 eV lower, or one with no barrier, in 16, where barriers averaged 0.9 eV. Three slower ones hadn't ended, and neither search can find a mechanism that wasn't among its routes.", "In our DFT code, a finer k-mesh moved barriers and reaction energies by under 0.01 eV on average (under 1%), and by 0.17 eV at most.", "Energies are electronic ones, extrapolated to no smearing, with no zero-point, thermal or entropy terms and no spin–orbit coupling. They hold for this slab and coverage, and the slab's size wasn't varied for this case."], "doubts": ["Some of these results are doubtful; see the notes after them."], "reacting_bonds": {"site_and_mechanism": "at an OH bonded to one Si, with that group's own hydrogen", "bonds_to_form": ["H93–O120", "Ti101–O92"], "bonds_to_break": ["O92–H93"], "bonds_free_to_break_or_stay": ["Ti101–O120"]}, "outcome": "One saddle was found on the path. The path's largest rise is from the surface before the step to the products apart.", "values": [{"quantity": "barrier", "definition": "The energy of the saddle less that of the surface before the step. The path itself starts 0.12 eV above the latter, and no barrier between those two was calculated.", "eV": {"r²SCAN+rVV10": 0.58, "CCSD(T) on a cluster": 0.78, "HSE06-D3(BJ)": 0.8, "rev-vdW-DF2": 0.69, "RPBE": 1.12, "ωB97M-V on a cluster": 0.79}, "agreement": "The slab's 3 methods with dispersion span 0.22 eV, or 38% of r²SCAN+rVV10's value.", "zero_point_term_to_add_eV": {"r²SCAN+rVV10": -0.09}}, {"quantity": "reverse barrier", "definition": "The energy of the saddle less that of the path's end.", "eV": {"r²SCAN+rVV10": 0.54, "CCSD(T) on a cluster": 0.68, "HSE06-D3(BJ)": 0.57, "rev-vdW-DF2": 0.51, "RPBE": 0.55, "ωB97M-V on a cluster": 0.67}, "agreement": "The slab's 3 methods with dispersion span 0.06 eV, or 11% of r²SCAN+rVV10's value.", "zero_point_term_to_add_eV": {"r²SCAN+rVV10": -0.12}}, {"quantity": "largest rise", "definition": "Each method's own largest rise from one state to a later one, between the reactants and the products, among the states that it calculated. In r²SCAN+rVV10 it's from the surface before the step to the products apart.", "eV": {"r²SCAN+rVV10": 1.15, "CCSD(T) on a cluster": 1.16, "HSE06-D3(BJ)": 1.17, "rev-vdW-DF2": 1.12, "RPBE": 1.12, "ωB97M-V on a cluster": 1.11}, "agreement": "The slab's 3 methods with dispersion span 0.05 eV, or 4% of r²SCAN+rVV10's value.", "zero_point_term_to_add_eV": {"r²SCAN+rVV10": -0.04}}, {"quantity": "reaction energy", "definition": "The energy of the products apart less that of the surface before the step. It's negative where the step releases energy. The surface after was relaxed from this path's end, and may not be in its lowest form.", "eV": {"r²SCAN+rVV10": 1.15, "CCSD(T) on a cluster": 1.16, "HSE06-D3(BJ)": 1.17, "rev-vdW-DF2": 1.12, "RPBE": 0.5, "ωB97M-V on a cluster": 1.11}, "agreement": "The slab's 3 methods with dispersion agree on the sign, and span 0.05 eV, or 4% of r²SCAN+rVV10's value. RPBE, without dispersion, has the same sign as r²SCAN+rVV10.", "zero_point_term_to_add_eV": {"r²SCAN+rVV10": -0.04}}, {"quantity": "reaction energy to the lowest product found", "definition": "The same equation's energy, to the lowest product of a separate search over sites and conformers, which a learned potential proposed and DFT relaxed. No path to that product was calculated. This case's series take this value. Its route or site, before it relaxed: at an OH bonded to one Si, with that group's own hydrogen. In it O96 is bonded to Si72 and Ti101; Ti101 is bonded to O104, O112, O100 and O96.", "eV": {"r²SCAN+rVV10": 0.83, "HSE06-D3(BJ)": 0.92, "rev-vdW-DF2": 0.89, "RPBE": 0.36}, "agreement": "The slab's 3 methods with dispersion agree on the sign, and span 0.09 eV, or 11% of r²SCAN+rVV10's value. RPBE, without dispersion, has the same sign as r²SCAN+rVV10."}, {"quantity": "reaction energy before anything leaves", "definition": "The energy of the path's end less that of the surface before the step.", "eV": {"r²SCAN+rVV10": 0.04, "CCSD(T) on a cluster": 0.1, "HSE06-D3(BJ)": 0.23, "rev-vdW-DF2": 0.18, "RPBE": 0.57, "ωB97M-V on a cluster": 0.11}, "agreement": "The slab's 3 methods with dispersion agree on the sign, and span 0.19 eV. RPBE, without dispersion, has the same sign as r²SCAN+rVV10.", "zero_point_term_to_add_eV": {"r²SCAN+rVV10": 0.03}}, {"quantity": "desorption energy of what leaves", "definition": "The energy of the products apart less that of the path's end. It includes the surface's relaxation afterwards, and no barrier to it was searched for.", "eV": {"r²SCAN+rVV10": 1.11, "CCSD(T) on a cluster": 1.06, "HSE06-D3(BJ)": 0.94, "rev-vdW-DF2": 0.94, "RPBE": -0.08, "ωB97M-V on a cluster": 1.0}, "agreement": "The slab's 3 methods with dispersion agree on the sign, and span 0.17 eV, or 15% of r²SCAN+rVV10's value. RPBE, without dispersion, has the opposite sign to r²SCAN+rVV10.", "zero_point_term_to_add_eV": {"r²SCAN+rVV10": -0.07}}], "rate_constants": {"about": "log₁₀ of rates in s⁻¹ over one saddle at one site, by harmonic transition-state theory. Each takes its method's energies, and r²SCAN+rVV10's quantum vibrations of the atoms that the zero-point terms cover, with those under 50 cm⁻¹ raised to that. The spread is that of the methods with dispersion. It isn't the whole error, since tunnelling, other paths, anharmonic motion and the other atoms' entropy are left out. None is given where a barrier is too low for the theory, or from a molecule that the method binds by under 3kT. They haven't been checked against measurements, and aren't rates of growth or etching.", "tables": [{"of": "From the surface before the step over the saddle. The products lie above this saddle, so the whole step can be far slower.", "rates": [{"celsius": 100, "log10_per_second": {"r²SCAN+rVV10": 5.5, "CCSD(T) on a cluster": 2.8, "HSE06-D3(BJ)": 2.5, "rev-vdW-DF2": 4.0, "RPBE": -1.8, "ωB97M-V on a cluster": 2.7}, "spread_in_decades": 3.0}, {"celsius": 200, "log10_per_second": {"r²SCAN+rVV10": 6.9, "CCSD(T) on a cluster": 4.8, "HSE06-D3(BJ)": 4.5, "rev-vdW-DF2": 5.7, "RPBE": 1.2, "ωB97M-V on a cluster": 4.7}, "spread_in_decades": 2.4}, {"celsius": 300, "log10_per_second": {"r²SCAN+rVV10": 7.8, "CCSD(T) on a cluster": 6.1, "HSE06-D3(BJ)": 5.9, "rev-vdW-DF2": 6.8, "RPBE": 3.1, "ωB97M-V on a cluster": 6.0}, "spread_in_decades": 1.9}, {"celsius": 400, "log10_per_second": {"r²SCAN+rVV10": 8.4, "CCSD(T) on a cluster": 6.9, "HSE06-D3(BJ)": 6.8, "rev-vdW-DF2": 7.6, "RPBE": 4.4, "ωB97M-V on a cluster": 6.9}, "spread_in_decades": 1.6}]}, {"of": "Backwards from the path's end over the saddle. The molecule can desorb instead, so this doesn't rank gases by how readily they react.", "rates": [{"celsius": 100, "log10_per_second": {"r²SCAN+rVV10": 6.8, "CCSD(T) on a cluster": 5.0, "HSE06-D3(BJ)": 6.4, "rev-vdW-DF2": 7.2, "RPBE": null, "ωB97M-V on a cluster": 5.0}, "spread_in_decades": 2.2}, {"celsius": 200, "log10_per_second": {"r²SCAN+rVV10": 8.0, "CCSD(T) on a cluster": 6.6, "HSE06-D3(BJ)": 7.7, "rev-vdW-DF2": 8.3, "RPBE": null, "ωB97M-V on a cluster": 6.6}, "spread_in_decades": 1.7}, {"celsius": 300, "log10_per_second": {"r²SCAN+rVV10": 8.8, "CCSD(T) on a cluster": 7.6, "HSE06-D3(BJ)": 8.6, "rev-vdW-DF2": 9.1, "RPBE": null, "ωB97M-V on a cluster": 7.6}, "spread_in_decades": 1.5}, {"celsius": 400, "log10_per_second": {"r²SCAN+rVV10": 9.4, "CCSD(T) on a cluster": 8.3, "HSE06-D3(BJ)": 9.1, "rev-vdW-DF2": 9.6, "RPBE": null, "ωB97M-V on a cluster": 8.4}, "spread_in_decades": 1.3}]}]}, "notes": ["HSE06-D3(BJ)'s exact exchange is on VASP's coarser grid (PRECFOCK = Fast). "], "states": {"about": "All of these are r²SCAN+rVV10's, unless a key names another method. An atom's number is its place in the cell, and a bonded neighbour is any atom within about 1.3 times the sum of the covalent radii, which at a saddle can be a mere contact. Energies count from the surface before the step, with any arriving gas far away. An imaginary wavenumber is from DFT's curvature along a direction that the optimiser's model gave, so its size is roughly a lower limit. A slab's gap and edges are those of the whole thin slab at its k-points, surface states and underside included, so they aren't the material's own. Where a molecule has no bound empty level, its LUMO is a state of its box. The dipole is the whole cell's, and is positive where its positive end is on top. Bader's charges are from VASP's smooth valence density, in basins that critic2 found, and in tests lay up to 0.23 e from those of our DFT code (about 6% of Si's, and 10% of H's). ", "in_order": [{"state": "the surface before the step", "is": "a minimum", "energy_eV": 0.0, "lengths_Å": {"H93–O120": 3.41, "Ti101–O92": 3.89, "O92–H93": 0.98, "Ti101–O120": 1.77}, "bonded_neighbours_Å": {"O92": "H93 0.98, Si71 1.60", "H93": "O92 0.98", "Ti101": "O120 1.77, O104 1.77, O112 1.82, O100 1.88", "O120": "C119 1.42, Ti101 1.77"}, "bader_charges_e": {"O92": -1.5, "H93": 0.69, "Ti101": 2.24, "O120": -1.13}, "gap_eV": {"r²SCAN+rVV10": 4.63, "HSE06-D3(BJ)": 5.91}, "band_edges_from_the_vacuum_eV": {"r²SCAN+rVV10": {"highest_filled": -7.02, "lowest_empty": -2.39}, "HSE06-D3(BJ)": {"highest_filled": -7.81, "lowest_empty": -1.89}}, "dipole_e_Å": -0.02}, {"state": "the path's start", "is": "a minimum", "energy_eV": 0.12, "lengths_Å": {"H93–O120": 1.75, "Ti101–O92": 3.61, "O92–H93": 0.98, "Ti101–O120": 1.82}}, {"state": "the saddle", "is": "a saddle", "energy_eV": 0.58, "lengths_Å": {"H93–O120": 1.25, "Ti101–O92": 2.25, "O92–H93": 1.17, "Ti101–O120": 1.98}, "angles_deg": {"O92–H93–O120": 143, "Ti101–O120–H93": 81, "H93–O92–Ti101": 71, "O120–Ti101–O92": 65}, "imaginary_wavenumber_per_cm": 668, "bonded_neighbours_Å": {"O92": "H93 1.17, Si71 1.62, Ti101 2.25", "H93": "O92 1.17, O120 1.25", "Ti101": "O104 1.77, O100 1.83, O112 1.84, O120 1.98, O92 2.25", "O120": "H93 1.25, C119 1.43, Ti101 1.98"}, "bader_charges_e": {"O92": -1.48, "H93": 0.65, "Ti101": 2.28, "O120": -1.19}, "gap_eV": {"r²SCAN+rVV10": 4.15, "HSE06-D3(BJ)": 5.43}, "dipole_e_Å": -0.02}, {"state": "the path's end", "is": "a minimum", "energy_eV": 0.04, "lengths_Å": {"H93–O120": 0.97, "Ti101–O92": 1.93, "O92–H93": 2.34, "Ti101–O120": 2.19}, "bonded_neighbours_Å": {"O92": "Si71 1.61, Ti101 1.93", "H93": "O120 0.97", "Ti101": "O104 1.78, O112 1.84, O100 1.86, O92 1.93, O120 2.19", "O120": "H93 0.97, C119 1.46, Ti101 2.19"}, "bader_charges_e": {"O92": -1.45, "H93": 0.67, "Ti101": 2.31, "O120": -1.23}, "gap_eV": {"r²SCAN+rVV10": 4.01, "HSE06-D3(BJ)": 5.32}, "dipole_e_Å": -0.05}, {"state": "the surface after the step", "is": "a minimum", "lengths_Å": {"Ti101–O92": 1.87}, "bonded_neighbours_Å": {"O92": "Si71 1.62, Ti101 1.87", "Ti101": "O104 1.76, O112 1.80, O100 1.85, O92 1.87"}, "bader_charges_e": {"O92": -1.42, "Ti101": 2.27}, "gap_eV": {"r²SCAN+rVV10": 4.37, "HSE06-D3(BJ)": 5.66}, "band_edges_from_the_vacuum_eV": {"r²SCAN+rVV10": {"highest_filled": -7.28, "lowest_empty": -2.91}, "HSE06-D3(BJ)": {"highest_filled": -8.09, "lowest_empty": -2.43}}, "dipole_e_Å": -0.07}, {"state": "the leaving gas", "is": "a molecule of C₂H₆O", "lengths_Å": {"H93–O120": 0.96}, "bonded_neighbours_Å": {"H93": "O120 0.96", "O120": "H93 0.96, C119 1.43"}, "bader_charges_e": {"H93": 0.61, "O120": -1.18}, "homo_lumo_gap_eV": {"r²SCAN+rVV10": 6.29, "HSE06-D3(BJ)": 6.94}}]}, "structures": {"about": "Positions in Å of the reacting groups and the atoms that hold them, with the vacuum along +z. The slab is periodic in its plane, so two bonded atoms may be printed a cell apart. The minima and saddles are r²SCAN+rVV10's.", "the path's start": "Si71 10.34 0.69 14.48; O92 11.28 0.80 15.77; H93 11.94 1.52 15.82; O100 11.17 5.30 15.75; Ti101 12.05 4.14 16.91; O104 13.15 5.09 17.91; O112 10.76 3.35 17.82; C118 14.84 1.37 16.35; C119 14.40 2.68 15.73; O120 13.01 2.90 15.98; H121 14.72 1.39 17.43; H122 15.89 1.18 16.12; H123 14.25 0.53 15.95; H124 14.97 3.52 16.14; H125 14.54 2.67 14.65", "the saddle": "Si71 10.25 0.86 14.53; O92 11.24 1.23 15.76; H93 12.32 1.51 15.43; O100 11.52 5.03 15.52; Ti101 11.66 3.37 16.30; O104 12.58 3.56 17.80; O112 9.96 3.36 16.98; C118 14.84 1.28 16.48; C119 14.51 2.42 15.56; O120 13.10 2.47 15.28; H121 14.36 1.41 17.46; H122 15.92 1.22 16.63; H123 14.51 0.32 16.06; H124 14.81 3.38 15.99; H125 15.02 2.31 14.60", "the path's end": "Si71 10.26 0.93 14.57; O92 11.18 1.41 15.80; H93 13.34 1.79 15.00; O100 11.55 4.91 15.52; Ti101 11.54 3.23 16.31; O104 12.50 3.26 17.81; O112 9.88 3.51 17.05; C118 15.41 2.30 16.33; C119 14.68 3.22 15.38; O120 13.32 2.75 15.14; H121 14.89 2.22 17.28; H122 16.43 2.67 16.50; H123 15.51 1.30 15.89; H124 14.55 4.22 15.80; H125 15.18 3.30 14.42"}, "notes_on_the_results": {"doubts": ["The step draws O100 and O92, which are to hold Ti101, from 4.6 to 3.3 Å apart. Its energies include any strain of that, and may be far lower at a closer pair."]}, "run_times": ["search for the lowest product with the learned potential PET-MAD and D3(BJ), 2 runs (125 to 134 atoms): 530 to 807 s each on 16 vCPUs (Intel Xeon).", "first guesses at the step's saddles with the learned potential PET-MAD and D3(BJ), 2 runs (125 to 134 atoms): 547 to 573 s each on 16 vCPUs (Intel Xeon).", "relaxations with a learned potential, and not DFT, 2 runs (116 to 125 atoms): 34 to 70 s each on one shared H100.", "checks of the proposed structures with the learned potential PET-MAD and D3(BJ), 3 runs (125 to 134 atoms): 80 to 409 s each on 8 vCPUs (AMD EPYC, Intel Xeon).", "search for the step's paths with the learned potential PET-MAD and D3(BJ) (125 atoms): 2,324 s on 16 vCPUs (Intel Xeon).", "searches for saddles and their ends with a learned potential, and not DFT, 3 runs (125 atoms): 41 to 50 s each on one shared H100.", "single points of a molecule or a capped cluster in HSE06-D3(BJ), ωB97M-V, r²SCAN+rVV10, in a triple-zeta basis, in PySCF, 5 runs (9 to 21 atoms): 29 to 212 s each on 8 vCPUs (Intel Xeon).", "CCSD(T) of a molecule or a capped cluster in a triple-zeta basis, with MP2 in a quadruple-zeta one, in PySCF, 4 runs (12 to 21 atoms): 187 to 1,440 s each on 16 vCPUs (Intel Xeon).", "CCSD(T) of a molecule or a capped cluster in a triple-zeta basis, with MP2 in a quadruple-zeta one, in PySCF (9 atoms): 27 s on 8 vCPUs (Intel Xeon)."]}